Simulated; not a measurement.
{"formula": "Sr6Fe5O15", "space_group": "P1", "property": "Bader charges", "method": {"name": "r²SCAN+U (U = 2.5 eV on Fe), with Bader's analysis of the density", "program": "our DFT code", "known_error": "In our tests on over 100 crystals, our DFT code's and VASP's mean charges of an element differed by 0.01 e in the median, and by about 0.3 e at most, in perchlorates, where our DFT code's match a calculation with all the electrons."}, "notes": ["Sites are numbered by element in the order of the structure's list, and are given only where an element's atoms differ by 0.05 e or more.", "A Bader charge is not an oxidation state: in a salt it's usually smaller, and in an alloy it also counts how the atoms share the space.", "Our own script averages the atoms' charges, and gives any maximum of the density on a bond between two like atoms of a non-metal or metalloid to those atoms.", "The remaining notes are on the crystal's structure and ground state.", "In our tests on oxides, the gap in r²SCAN with a U missed measured ones by 0.5 eV on average, and was about as often too wide as too narrow.", "r²SCAN+U can choose the wrong magnetic order, or give one to a crystal that really has none.", "With a U, an order of the d orbitals can distort a crystal far more than it really does."], "caution": "The crystal's structure or ground state is in some doubt; see the notes after the results.", "values": {"mean_charges_e": {"Sr": 1.63, "Fe": 1.85, "O": -1.27}, "charges_of_unlike_sites_e": {"Fe1": 1.8, "Fe2": 1.81, "Fe3": 1.94, "Fe4": 1.81, "Fe5": 1.88, "O1": -1.29, "O2": -1.37, "O3": -1.24, "O4": -1.36, "O5": -1.26, "O6": -1.17, "O7": -1.25, "O8": -1.15, "O9": -1.23, "O10": -1.18, "O11": -1.3, "O12": -1.29, "O13": -1.23, "O14": -1.38, "O15": -1.35}, "mean_basin_volumes_Å3": {"Sr": 16.6, "Fe": 7.3, "O": 14.0}}, "structure": {"cell": {"a": 7.008, "b": 7.026, "c": 7.058, "alpha": 87.22, "beta": 86.62, "gamma": 87.08}, "sites": [["Sr", "1a", 0, 0, 0], ["Sr", "1a", 0.1242, 0.5338, 0.8096], ["Sr", "1a", 0.2847, 0.3547, 0.3556], ["Sr", "1a", 0.4597, 0.8497, 0.1742], ["Sr", "1a", 0.6401, 0.7094, 0.6351], ["Sr", "1a", 0.8247, 0.1796, 0.4984], ["Fe", "1a", 0.0437, 0.7521, 0.4067], ["Fe", "1a", 0.2386, 0.9519, 0.5923], ["Fe", "1a", 0.4385, 0.1537, 0.7956], ["Fe", "1a", 0.6428, 0.361, 0.9936], ["Fe", "1a", 0.8445, 0.5603, 0.1982], ["O", "1a", 0.1006, 0.6398, 0.1453], ["O", "1a", 0.1438, 0.0167, 0.3359], ["O", "1a", 0.183, 0.203, 0.7189], ["O", "1a", 0.3071, 0.6959, 0.4956], ["O", "1a", 0.3599, 0.8974, 0.8477], ["O", "1a", 0.3915, 0.2174, 0.0446], ["O", "1a", 0.4941, 0.0746, 0.5397], ["O", "1a", 0.4961, 0.4011, 0.7439], ["O", "1a", 0.5924, 0.4904, 0.2489], ["O", "1a", 0.6911, 0.1109, 0.8583], ["O", "1a", 0.7659, 0.6006, 0.9295], ["O", "1a", 0.789, 0.8125, 0.2848], ["O", "1a", 0.8932, 0.3068, 0.1333], ["O", "1a", 0.9439, 0.5016, 0.4873], ["O", "1a", 0.9796, 0.8632, 0.6603]], "relaxed_in": "r²SCAN+U (U = 2.5 eV on Fe)", "starting_structure": "a guess, made by putting other elements into another crystal's structure, and relaxing or resizing it with learned potentials"}, "ground_state": {"method": "r²SCAN+U", "program": "our DFT code", "energy_above_hull_meV_per_atom": 94, "magnetic_order": "ferrimagnetic", "kind_of_order_is_decided_in_this_method": false}, "notes_on_the_results": {"notes": ["The remaining notes are on the crystal's structure and ground state.", "The crystal's relaxation began in space group R32 with 26 atoms in the primitive cell, and didn't keep that symmetry.", "The magnetic order is undecided, since the states that were compared may fill their orbitals differently.", "Against the structure on which the magnetic orders were first compared, the lowest one's relaxation shifts atoms by up to 0.22 Å."]}, "run_times": {"this_property": ["Our DFT code, r²SCAN+U single point with Bader charges (26 atoms, 128 k-points, spin-polarised): 2.8 min on 16 vCPUs (AMD EPYC)."]}}